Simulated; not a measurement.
{"formula": "HfZr3Ru4", "space_group": "R-3m", "property": "surface energy and work function", "of": {"face": "(0 0 0 1)", "terminations": ["half a plane of Ru, with Zr at 0.94 Å, Ru at 1.88 Å and Hf at 2.81 Å beneath it as cut", "half a plane of Ru, with Zr at 0.95 Å, Ru at 1.90 Å, Zr at 2.84 Å, Ru at 3.77 Å and Hf at 4.70 Å beneath it as cut"]}, "method": {"name": "r²SCAN on a slab", "program": "dft", "known_error": "In our r²SCAN tests, work functions were 0.2 eV too low on average and up to 0.7 (37 faces of 16 crystals), and five elements' mean surface energies within 21% of measurement; compounds' are untested."}, "notes": ["The surface stress is rough: in our test on one face of a metal, it went from 0.8 to 1.9 N/m with the mesh and the thickness.", "The cut leaves half of one plane on each side, and a face that ends in a whole plane can have very different values.", "The cut breaks 30.0 Zr–Ru (2.82 to 2.84 Å), 16.4 Ru–Ru (3.25 to 3.26 Å), 16.4 Zr–Zr (3.26 Å) and 2.7 Hf–Ru (2.81 Å) bonds per nm², for the two new faces together.", "The slab's two sides differ, so its energy and stress are their means, and any pair of numbers is in the order of the terminations.", "The slab is bare and stoichiometric. A learned potential (PET-OMat) chose its cut and starting positions, from which r²SCAN relaxed it, with its middle held. A reconstruction may have been missed, and no other thickness was tried.", "The values leave out spin–orbit coupling."], "values": {"mean_surface_energy_J_per_m2": 2.56, "work_function_eV": [3.58, 3.61], "mean_tensile_surface_stress_averaged_over_directions_N_per_m": 2.8, "outer_atoms_move_out_from_slab_middle_A": [{"Ru": -0.41}, {"Ru": -0.44}]}, "structure": {"cell": {"a": 4.599, "c": 22.531}, "sites": [["Hf", "3a", 0, 0, 0], ["Zr", "3b", 0, 0, 0.5], ["Zr", "6c", 0, 0, 0.2505], ["Ru", "6c", 0, 0, 0.1246], ["Ru", "6c", 0, 0, 0.3746]], "relaxed_in": "r²SCAN", "starting_structure": "a guess, made by putting other elements into another crystal's structure, and relaxing or resizing it with learned potentials", "slab": {"atoms": 32, "thickness_A": 15.0, "surface_cell": {"a": 4.6, "b": 7.97, "gamma": 90.0}}}, "ground_state": {"method": "r²SCAN", "program": "dft", "energy_above_hull_meV_per_atom": 0, "magnetic_order": "none"}, "notes_on_the_results": {"notes": ["Another cut of this face gives 2.61 J/m², as the mean of its two sides.", "Another cut of this face gives 2.59 J/m²."]}, "run_times": {"this_property": ["The learned potential PET-OMat, first guess at the structure, which DFT may not use (8 atoms): 8 s on 4 vCPUs (AMD EPYC).", "The learned potential PET-OMat, screening and relaxations of candidate slabs, 3 runs (at most 112 atoms): from 30 s (1 face) to 2.4 min (15 faces) on 16 vCPUs (AMD EPYC), summing to 3.5 min.", "r²SCAN relaxation in a fixed cell, 7 runs (cell with vacuum): from 32 s (16 atoms, 64 k-points, 5 steps) to 4.0 min (48 atoms, 20 k-points, 5 steps) on 16 vCPUs, summing to 11 min.", "r²SCAN single point, 8 runs: from 68 s (40 atoms, 49 k-points, cell with vacuum) to 2.4 min (48 atoms, 42 k-points, cell with vacuum) on 16 vCPUs, summing to 14 min.", "r²SCAN single point, 4 runs: from 97 s (16 atoms, 144 k-points, cell with vacuum) to 3.5 min (8 atoms, 1,421 k-points) on 4 vCPUs (Intel Xeon), summing to 11 min.", "Together these used 8.4 vCPU-hours.", "These runs were for 7 cuts of its faces together."]}}